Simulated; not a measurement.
{"formula": "ScAlN2", "space_group": "Pmc2_1", "property": "lattice thermal conductivity", "of": {"temperature_K": 300}, "method": {"name": "the phonons' Boltzmann equation with three-phonon, four-phonon and isotope scattering, and wave-like tunnelling between branches, on forces from r²SCAN", "program": "The DFT code, phono3py 4.13 and FourPhonon 1.3, with our own scripts for the force constants", "known_error": "In our test of r²SCAN near 300 K on 44 crystals that are bonded in three dimensions, it lay typically 13% above single crystals' measured values and 50% above polycrystals', and one in ten was off by a factor of 2."}, "notes": ["The conductivity is the ordered model's. Scattering by disorder is left out, so the disordered alloy's may be several times lower, above all where it mixes unlike masses.", "The conductivity is a mean over directions, for the perfect lattice as it is at 0 K, whether or not that survives to this temperature.", "The force constants were fitted to the forces in 178 randomly displaced supercells, with Born charges found by perturbation theory with r²SCAN.", "The strongest bonds set the cubic forces' share, which says little of a loosely held atom.", "The carriers' medians are weighted by the heat that each mode carries, and that of the free path needn't be the product of the other two. These medians follow whichever modes still carry the heat, so more scattering can raise them.", "Branches are counted from the lowest at each wavevector.", "The phonons' mesh has 1,215 wavevectors, and a listed mode's share of the heat is that of all its equivalent wavevectors together. The modes nearest Γ also stand for the longer waves that the mesh misses, so their shares, and those of the lowest frequencies, depend on the mesh.", "The grains' walls are taken to scatter every phonon.", "Wavevectors q are in the reciprocal axes of the conventional cell.", "The remaining notes are on the crystal's structure and ground state.", "The gap in r²SCAN is typically 20 to 30% too narrow, by our tests."], "structure": {"cell": {"a": 3.323, "b": 5.904, "c": 4.952}, "sites": [["Sc", "2a", 0, 0.1755, 0], ["Al", "2b", 0.5, 0.3403, 0.4814], ["N", "2a", 0, 0.1831, 0.5643], ["N", "2b", 0.5, 0.3594, 0.1015]], "relaxed_in": "r²SCAN", "starting_structure": "an ordered model of a disordered alloy, made by putting other elements into a structure from the Materials Project or the Crystallography Open Database and relaxing it with the learned potential PET-OMat"}, "values": {"conductivity_W_per_m_K": 55, "conductivity_by_axis_W_per_m_K": {"a": 65, "b": 41, "c": 59}, "isotopically_pure_conductivity_W_per_m_K": 55, "conductivity_in_100_nm_grains_W_per_m_K": 29, "lattice_thermal_diffusivity_mm2_per_s": 24, "isochoric_heat_capacity_MJ_per_m3_K": 2.32, "heat_carriers": {"median_free_path_nm": 82, "median_speed_km_per_s": 4.9, "median_lifetime_ps": 17, "percent_of_heat_capacity_that_carries_half_the_heat": 2.7}, "frequency_below_which_heat_is_carried_cm-1": {"50%": 132, "90%": 303}, "percent_of_heat_by_frequency_cm-1": {"0 to 50": 11, "50 to 100": 26, "100 to 150": 22, "150 to 200": 12, "200 to 250": 12, "250 to 300": 7, "300 to 350": 5, "350 to 400": 2, "over 400": 3}, "percent_of_heat_by_branch": {"1": 20, "2": 26, "3": 24, "4": 7, "5": 6, "6": 3, "7 to 24": 14}, "modes_that_carry_the_most_heat": [{"branch": 3, "at": "q = (1/15, 0, 0)", "equivalent_wavevectors": 2, "frequency_cm-1": 61, "speed_km_per_s": 9.1, "lifetime_ps": 120, "percent_of_heat": 2.4}, {"branch": 3, "at": "q = (0, 1/9, 1/9)", "equivalent_wavevectors": 4, "frequency_cm-1": 91, "speed_km_per_s": 9.3, "lifetime_ps": 47, "percent_of_heat": 1.8}, {"branch": 3, "at": "q = (1/15, 1/9, 1/9)", "equivalent_wavevectors": 8, "frequency_cm-1": 106, "speed_km_per_s": 8.7, "lifetime_ps": 30, "percent_of_heat": 1.7}, {"branch": 2, "at": "q = (1/15, 0, 0)", "equivalent_wavevectors": 2, "frequency_cm-1": 35, "speed_km_per_s": 5.3, "lifetime_ps": 250, "percent_of_heat": 1.7}, {"branch": 3, "at": "q = (0, 1/9, 0)", "equivalent_wavevectors": 2, "frequency_cm-1": 58, "speed_km_per_s": 9.2, "lifetime_ps": 87, "percent_of_heat": 1.6}, {"branch": 3, "at": "q = (1/15, 0, 1/9)", "equivalent_wavevectors": 4, "frequency_cm-1": 87, "speed_km_per_s": 8.9, "lifetime_ps": 46, "percent_of_heat": 1.6}, {"branch": 2, "at": "q = (1/15, 1/9, 1/9)", "equivalent_wavevectors": 8, "frequency_cm-1": 60, "speed_km_per_s": 5.2, "lifetime_ps": 73, "percent_of_heat": 1.5}, {"branch": 3, "at": "q = (1/15, 1/9, 0)", "equivalent_wavevectors": 4, "frequency_cm-1": 77, "speed_km_per_s": 8.3, "lifetime_ps": 49, "percent_of_heat": 1.4}], "heat_capacity_weighted_anharmonic_linewidth_percent_of_frequency": 0.52, "cubic_forces_at_classical_thermal_displacements_percent_of_harmonic": 14, "four_phonon_percent_of_heat_carrying_phonons_scattering": 3, "tunnelling_percent_of_conductivity": 0}, "ground_state": {"method": "r²SCAN", "program": "dft", "energy_above_hull_meV_per_atom": 197, "magnetic_order": "none"}, "notes_on_the_results": {"notes": ["The conductivity would be 4% higher without four-phonon scattering, and 5% lower in the relaxation-time approximation.", "Our own correction for the longest sound waves, which phono3py's mesh samples poorly, gives 9% of the conductivity.", "A separate calculation of its harmonic spectrum, by frozen waves, found no imaginary mode at its own wavevectors.", "The remaining notes are on the crystal's structure and ground state.", "Another structure of this formula, one from the Materials Project in space group Pna2_1, lies 20 meV per atom below the crystal."]}, "run_times": {"this_property": ["Drawing of randomly displaced supercells: 3 s on 4 vCPUs (AMD EPYC).", "r²SCAN single point, 182 runs: from 5 s (24 atoms, 2×2×2 k-mesh) to 19 s (40 atoms, 12 k-points) on 4 vCPUs (AMD EPYC), summing to 32 min.", "r²SCAN DFPT permittivity and Born charges with their ground state (8 atoms, 90 k-points, further k-points of its own for the field's response): 16 s on 4 vCPUs (AMD EPYC).", "phono3py and FourPhonon, phonon Boltzmann transport with three-phonon scattering and randomly sampled four-phonon processes, after a fit of force constants to given forces (8 atoms, 1,215 three-phonon q-points): 3.7 min on 16 vCPUs (Intel Xeon).", "Together these used 3.1 vCPU-hours."]}}